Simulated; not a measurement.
{"formula": "Mn3O4", "space_group": "I4_1/amd", "property": "the electronic and static permittivities, Born charges and optical vibrations at Γ", "method": {"name": "the dielectric response, starting from the crystal as relaxed in r²SCAN+rVV10", "program": "our DFT code", "run_in": "r²SCAN+rVV10, with HSE06's ε∞", "as_run": ["Our DFT code calculated the vibrations at Γ and the Born charges in r²SCAN+rVV10, from the forces and the Berry phases with atoms moved, for the relaxed crystal, in its magnetic order and averaged over that order's domains. Perturbation theory here doesn't take that functional with spin, so the electronic permittivity is HSE06's, on the same structure. In our tests HSE06's electronic permittivity was 5% below the measured one in MnO, and 7 to 25% below PBEsol+U's in four oxides."], "by_quantity": ["birefringence: HSE06, on the structure from r²SCAN+rVV10, of the electrons alone, at long wavelengths; in size", "electronic permittivity: HSE06, on the structure from r²SCAN+rVV10", "refractive index: HSE06, on the structure from r²SCAN+rVV10, of the electrons alone, at long wavelengths"], "in_general": "Perturbation theory gives the electronic permittivity and, except in most magnets, the Born charges. Where it can't take the ground state's functional, another stands in. Harmonic vibrations give the ions' part. Against measurements, r²SCAN's electronic permittivity was typically 5% off (HSE06's 2%), at worst 31% high or 66% low, and the top frequency 3%. Across 120 crystals, r²SCAN's static permittivity was typically 4% off below 20, and 21% above. Our DFT code gives the electrons' response and force constants. A repeat uses VASP. Our own scripts take slopes where runs give only forces or Berry phases, impose symmetry and sum rules, find the modes, and apply Gonze and Lee's formulas."}, "notes": ["Our DFT code calculated the vibrations at Γ and the Born charges in r²SCAN+rVV10, from the forces and the Berry phases with atoms moved, for the relaxed crystal, in its magnetic order and averaged over that order's domains. Perturbation theory here doesn't take that functional with spin, so the electronic permittivity is HSE06's, on the same structure. In our tests HSE06's electronic permittivity was 5% below the measured one in MnO, and 7 to 25% below PBEsol+U's in four oxides."], "values": {"electronic_permittivity": "4.76 (in HSE06, on the structure from r²SCAN+rVV10)", "static_permittivity": 11.1, "refractive_index": "2.183 (in HSE06, on the structure from r²SCAN+rVV10)", "birefringence": "0.288 (in HSE06, on the structure from r²SCAN+rVV10)", "lowest_optical_vibration_at_Γ_in_cm⁻¹": "119 (in r²SCAN+rVV10)", "highest_vibration_at_Γ_without_the_longitudinal_shift_in_cm⁻¹": "632 (in r²SCAN+rVV10)", "highest_vibration_at_Γ_with_the_longitudinal_shift_in_cm⁻¹": 711}, "structure": {"origin_choice": 2, "cell": {"a": 5.732, "c": 9.371}, "sites": [["Mn", "4a", 0, 0.75, 0.125], ["Mn", "8d", 0, 0, 0.5], ["O", "16h", 0, 0.0262, 0.2574]], "relaxed_in": "r²SCAN+rVV10", "starting_structure": "a measured one from the Crystallography Open Database"}, "notes_on_the_results": {"notes": ["Electronic permittivity ε∞, with the ions held: 5.17 in the plane of a and b and 3.95 along c, with a mean of 4.76. Well below the gap and above the vibrations, the mean gives a refractive index of 2.183, and the birefringence is 0.288, with the lower index for a field along c.", "Born charges in e, as means over directions: Mn1 +2.25, Mn2 +3.05 (principal values +2.20, +2.22 and +4.73), O −2.09 (principal values −2.56, −2.09 and −1.62).", "Static permittivity, with the ions free and the cell held: 11.0 in the plane of a and b and 11.3 along c, with a mean of 11.1. Of the 6.36 that the ions add to the mean, 2.50 comes from the vibration at 486 cm⁻¹ (kinetic energy 67% O and 33% Mn) and 1.97 from that at 281 cm⁻¹ (70% O and 30% Mn). The lowest vibration that adds 0.1 or more is at 119 cm⁻¹ (81% Mn and 19% O), and adds 0.11. The polar vibrations' mean frequency, weighted by what each adds and taken over inverse squares, is 304 cm⁻¹.", "Optical vibrations at Γ, without the longitudinal shift, run from 119 to 632 cm⁻¹, and number 39. The lowest one's kinetic energy is 81% Mn and 19% O, and the highest one's 100% O. With the field that a long polar wave brings, the highest frequency in any direction is 711 cm⁻¹, and that vibration's kinetic energy is 70% O and 30% Mn.", "For comparison, the crystal was relaxed again and calculated wholly in PBEsol, with a U of 3.9 eV on Mn, without dispersion forces. Its volume there is 3.1% larger. That gives a mean electronic permittivity of 5.70 and a static one of 11.7, with the lowest vibration at 121 cm⁻¹."]}, "run_times": {"this_calculation": ["Our DFT code, r²SCAN+rVV10 finite-difference Γ-point phonons with their ground state (14 atoms, 144 k-points, spin-polarised): 38 min on 16 vCPUs (Intel Xeon).", "Our DFT code, r²SCAN+rVV10 single point with Berry-phase polarisation, 22 runs (14 atoms, 7×7×7 k-mesh, spin-polarised): 81 s to 3.5 min each on 16 vCPUs, summing to 49 min.", "Our DFT code, HSE06 single point (14 atoms, 4×4×4 k-mesh, spin-polarised): 3.2 min on 16 vCPUs (Intel Xeon).", "Our DFT code, HSE06 DFPT permittivity and Born charges with their ground state (14 atoms, 4×4×4 k-mesh, 4×4×4 k-mesh for the field's response in a reduced basis, 3×3×3 k-mesh for the exact exchange in that response, spin-polarised): 27 min on 32 vCPUs (AMD EPYC).", "Our DFT code, PBEsol+U single point, 4 runs (14 atoms, spin-polarised): from 6 s (32 k-points, light settings) to 18 s (4×4×4 k-mesh) on 4 vCPUs (AMD EPYC), summing to 48 s.", "Our DFT code, PBEsol+U single point (14 atoms, 245 k-points, spin-polarised): 14 s on 16 vCPUs (AMD EPYC).", "Our DFT code, PBEsol+U search for the lowest filling of the orbitals, 2 runs (14 atoms, 16 k-points, spin-polarised, light settings): 4 to 6 s each on 4 vCPUs (AMD EPYC).", "Our DFT code, PBEsol+U relaxation (14 atoms, 4×4×4 k-mesh, spin-polarised, 7 steps): 33 s on 16 vCPUs (AMD EPYC).", "Our DFT code, PBEsol+U single point with band energies, 3 runs (14 atoms, 245 k-points, spin-polarised): from 19 s (bands at 15 k-points) to 42 s (bands at 124 k-points) on 16 vCPUs (AMD EPYC), summing to 88 s.", "Our DFT code, PBEsol+U DFPT Γ-point phonons, permittivity and Born charges with their ground state (14 atoms, 144 k-points, 288-point k-mesh for the field's response in a reduced basis, spin-polarised): 25 min on 16 vCPUs (AMD EPYC).", "Together these used 46 vCPU-hours."]}}